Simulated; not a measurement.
{"formula": "Ag4ZnIn", "space_group": "C2/m", "property": "orbital make-up of the electronic states", "method": {"name": "r²SCAN, with Löwdin's projections of the states", "program": "our DFT code", "known_error": "In our tests on 61 crystals, our DFT code and VASP agreed within 0.05 eV on a centre and 1 point on a share nine times in ten, but another choice of orbitals often changes a share by 10 to 60% of itself, and typically moves a centre by 0.1 eV, or by 0.3 for an early metal's d and 0.7 for a metal's p."}, "notes": ["Our DFT code projects the states on free atoms' orbitals, made orthogonal by Löwdin's method, and our own script averages over energy, so counts and shares are approximate.", "A shell's centre is the mean energy of the middle 80% of its filled states, over all its element's atoms, and its marks are the means around their 10% and 90% points. Its count includes its share of the bonds, so a formally empty shell has one too.", "In our tests against measurement (in arXiv:1505.05245 and arXiv:2007.11150), r²SCAN put the d states of Zn and Cd 1.6 to 3.2 eV too high.", "Energies are from the Fermi level, and states are counted down to −12 eV, or −17 for Zn 3d, In 5s and In 5p. A shell may have gaps between its marks, so its centre is a mean and needn't be a level. Weight in a distant band can pull a mark far out, and the centre too.", "Densities of states are of both spins, and are converged to about 5%, except beside narrow peaks and in dips. Those at the Fermi level are averaged over about 0.1 eV, so beside a steep edge they take in its tail.", "These states are calculated without spin–orbit coupling, which would split In 5p."], "caution": "Some of these results are doubtful; see the notes after them.", "values": {"filled_shells": {"Ag 4d": {"electrons_per_atom": 9.8, "centre_eV": -5.1, "lower_mark_eV": -6.3, "upper_mark_eV": -4.0}, "Zn 3d": {"electrons_per_atom": 10.0, "centre_eV": -7.75, "lower_mark_eV": -7.9, "upper_mark_eV": -7.1}, "In 5s": {"electrons_per_atom": 1.5, "centre_eV": -5.92, "lower_mark_eV": -8.5, "upper_mark_eV": -1.2}, "In 5p": {"electrons_per_atom": 2.9, "centre_eV": -3.32, "lower_mark_eV": -6.7, "upper_mark_eV": -0.6}}, "states_at_the_fermi_level_per_eV_per_atom": 0.22, "mean_states_per_eV_per_atom_in_ranges_from_the_fermi_level": {"−1.5 to 0 eV": 0.28, "−0.3 to 0 eV": 0.24, "0 to 0.3 eV": 0.21, "0 to 1.5 eV": 0.22}, "shares_at_the_fermi_level_percent": {"In 5p": 31, "Ag 4d": 11, "In 5s": 7, "the rest": 52}, "states_at_the_fermi_level_per_eV_per_atom_of_its_element": {"Ag 4d": 0.035, "Zn 3d": 0.005, "In 5s": 0.087, "In 5p": 0.4}}, "structure": {"cell": {"a": 9.753, "b": 4.549, "c": 5.762, "beta": 124.52}, "sites": [["Ag", "4i", 0.3184, 0, 0.1775], ["Ag", "4i", 0.3475, 0, 0.703], ["Zn", "2a", 0, 0, 0], ["In", "2c", 0, 0, 0.5]], "relaxed_in": "r²SCAN", "starting_structure": "a calculated one from the Alexandria database"}, "ground_state": {"method": "r²SCAN", "program": "our DFT code", "energy_above_hull_meV_per_atom": 30, "magnetic_order": "none"}, "notes_on_the_results": {"notes": ["Within 1.5 eV of the Fermi level the density of states, per eV and atom and averaged over about 0.1 eV, is highest (0.32) at −1.00 eV. Within 1.5 eV of the Fermi level it is lowest (0.21) at +0.50 eV.", "The rest of the states lies in shells that aren't named, such as most elements' outer s, or in no orbital, as between the atoms. At the Fermi level it is so large that the named shells are a poor description. Most metals' empty p shells aren't projected on, so their neighbours' counts and shares take in part of that weight.", "The remaining notes are on the crystal's structure and ground state.", "The crystal's relaxation began in space group P-1 with 6 atoms in the primitive cell, and ended within 0.03 Å of the higher symmetry of space group C2/m."]}, "run_times": {"this_property": ["Our DFT code, r²SCAN single point with density of states (6 atoms, 640 k-points, 3,528-point k-mesh for the density of states): 46 s on 16 vCPUs (AMD EPYC)."]}}